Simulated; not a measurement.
{"fragment": "SiHCl3", "formula": "SiHCl3", "covered_by": "I*, 10 in the cell, or 6.5 a nm²", "face": "TaSi₂(10-12)", "about": "Part of a network of reactions for the thermal atomic layer deposition of TaSi2 on itself. The slab was cut from the crystal at rev-vdW-DF2's lattice (a = 4.800, c = 6.586 Å), and is 7.6 Å thick, with its lowest 52% of atoms held and Si outermost. In rev-vdW-DF2 it had the lowest surface energy of 24 endings of 6 low-index faces that aren't polar, each in its smallest cell, at chemical potentials midway between those of the film's equilibria with its two neighbouring solids. In rev-vdW-DF2's tests of this slab with Cl, CO and an adatom, a finer k-mesh than the energies' moved an energy of adsorption by up to 0.009 eV (0.6%), a wider cell (where the site was the same) by 0.01 eV (0.7%), and more held layers by 0.06 eV (3.8%), where the percentages are of those energies' mean size.", "method": "Plane-wave PAW DFT in our DFT code. rev-vdW-DF2 made the structures and vibrations, from starts that learned potentials proposed, and r²SCAN+rVV10, optB88-vdW and RPBE are single points on those structures. optB88-vdW is close kin to rev-vdW-DF2, so their agreement shows little. RPBE has no dispersion, so it binds large fragments too weakly, to the slab and to each other. A star marks what is adsorbed. Energies are electronic, with no zero-point energy unless they say so. PET-MAD ran with D3 dispersion. The slab is Ta27Si60, with its lowest 45 atoms held, in a cell of 1.53 nm² by 27.5 Å, with a dipole correction. Its k-mesh is 2×2 shifted for structures and 3×3 shifted for energies, which are extrapolated from a Gaussian smearing of 0.2 eV. Each energy had a search for lower electronic states. rev-vdW-DF2's also tested for a magnet, and the other methods have spin only where it found one. In a bond or a structure the slab's atoms are marked (s) and the layer's (l), and z is from the slab's highest atom under the layer alone. Atoms count as bonded within 1.22 times the sum of their covalent radii plus 0.1 Å, and hollows of different stacking aren't told apart. Wavenumbers are with the slab held still, so by the reduced mass the stretch of a bond to one of its atoms is too low, by up to about half where that atom is much the lighter. The layer is held still too, so the stretch of a heavy atom's bond to one of its light atoms can be several times too low. The layer's copies are spectators, and whatever the equation names is added to them. Every structure has that same count, which stay whole on the slab but are arranged anew, and its energy is taken against the layer alone, as its own search arranged it, which needn't be the lowest way. What is added can squeeze the spectators into the rest of a small cell, which can cost more than on a wide face at this coverage. Only a metal atom that is added, bare or in a complex, may bond to spectators, and not if one of its ligands is their like. Any other bond to one counts as another species, and so as another step. Whether such a layer would form, or last at a process's temperature, isn't tested here.", "the_layer_alone_in_rev-vdW-DF2": {"copies_by_their_bonds": {"I to 1 Si and 1 Ta": 5, "I to 1 Si": 4, "I to 1 Ta": 1}, "it_rebuilds_the_face": "It moves atoms of the slab by up to about 0.8 Å."}, "known_errors": ["Against 9 binding energies of H, O and small molecules on Ru, Rh and Ir, derived from measurements, the mean absolute error was 0.33 eV (29% of the mean size) in rev-vdW-DF2, 0.49 (43%) in r²SCAN+rVV10, 0.33 (29%) in optB88-vdW and 0.29 (25%) in RPBE. In rev-vdW-DF2, all of them were too strong. RPBE's error is mostly that of NH₃ and two alkanes, which it binds too weakly or not at all. In rev-vdW-DF2, 7 differences between them of over 0.2 eV (0.61 on average) were 25% off, and 100% had the right sign. So rev-vdW-DF2 missed our pass mark (0.2 eV and 25%, with differences under 50% off and 85% right in sign). Trends between faces are barely tested. No measured case had a halogen, a precursor or a large ligand, or was on Mo or a compound.", "That check is of clean faces. Among spectators only two values were checked, water's binding among O on Ru and CO's barrier to burning among O on Rh (with 0.44 of a layer, against the measured 0.5), and the mean absolute error was 0.18 eV (20% of the mean size) in rev-vdW-DF2, 0.33 (37%) in r²SCAN+rVV10, 0.18 (21%) in optB88-vdW and 0.27 (30%) in RPBE. These are too few for a pass.", "A lower arrangement may exist. A fragment that is no step's reactant has seldom had such a start.", "Of 161 random states and tops on covered faces, a search twice as long from another seed found one lower by over 0.1 eV for 29 (18%), by 1.12 eV at most, and only a higher one for 25. It found one for 1 of the 2 that had none.", "In 14 random cases with no spin in the narrower cells, VASP's r²SCAN+rVV10 gave the saddles' heights over their two ends within 0.008 eV of this program's on average (1.0% of their mean size), and 0.04 eV at worst."], "search": "The learned potential PET-MAD relaxed 112 starts, and then 64 changes to the lowest. The starts brought the free molecule down onto the layer or into a hole in it, or took its poses from the clean face, so a lower form may lie behind a barrier. One more had DFT's state on the clean face, held while the spectators settled. Some were set aside, as two spectators came within bonding distance (3 starts); one of the slab's atoms left its site (2 starts); a spectator rose out of contact with the slab (1 start). Another learned potential relaxed the lowest again. DFT relaxed 6 of the proposed structures.", "reaction": "SiHCl3(g) → SiHCl3*", "its_energy_eV": {"covered": {"rev-vdW-DF2": -0.38, "r²SCAN+rVV10": -0.46, "optB88-vdW": -0.46, "RPBE": 0.21, "range": "0.67 eV, 177% of their mean size (0.08 eV without RPBE)", "signs": "differ, but only by RPBE's"}, "clean": {"rev-vdW-DF2": -0.4, "r²SCAN+rVV10": -0.41, "optB88-vdW": -0.51, "RPBE": 0.22}}, "rise_from_the_clean_face_eV": {"rev-vdW-DF2": 0.02, "r²SCAN+rVV10": -0.05, "optB88-vdW": 0.05, "RPBE": -0.02, "range": "0.10 eV, of values near zero (0.10 eV without RPBE)", "signs": "differ"}, "in_rev-vdW-DF2": {"bonded": "it lies clear of the slab", "bonded_on_the_clean_face": "no bond to the slab", "bonds_to_the_slab_Å": "none, and the nearest contact is 3.78 Å", "own_bonds_Å": {"Cl1–Si2": 2.05, "Si2–H3": 1.48, "Si2–Cl4": 2.04, "Si2–Cl5": 2.05}, "bader_charge_e": -0.03, "bader_charges_e": {"Cl1": -0.73, "Si2": 2.8, "H3": -0.63, "Cl4": -0.73, "Cl5": -0.73}, "work_function_eV": {"the_layer_alone": 4.92, "with_it": 5.0}, "wavenumbers_cm-1": "8 17 23 34 44 50 165 166 238 464 565 570 764 773 2236", "to_the_nearest_spectators_Å": ["H3–I(l) 3.19", "Cl5–I(l) 3.87", "Si2–I(l) 4.10"], "structure_Å": "Cl1 0.00 0.00 5.55; Si2 -0.42 1.82 4.72; H3 0.00 1.81 3.30; Cl4 0.61 3.28 5.72; Cl5 -2.43 2.18 4.83; I(l) 2.71 2.56 1.79; I(l) -2.51 2.69 0.99; I(l) -0.53 -1.04 1.79"}, "doubts": ["Some of these results are doubtful; see the notes after them."], "notes_on_the_results": {"doubts": ["SiHCl3*, with the layer, moves an atom of the slab by about 0.88 Å, so it doesn't simply lie on the face as that was cut.", "In rev-vdW-DF2 1 of 6 starts of SiHCl3* didn't stay as they were. The lowest of those bonded to a spectator, or changed or pushed off one, 0.02 eV below the given state, which may be short-lived.", "In rev-vdW-DF2 3 of 5 starts of SiHCl3* on the clean face didn't stay as they were. The lowest of those became SiCl3* + H*, 0.55 eV below the given state, which may be short-lived."]}, "run_times": ["a search for a fragment's layers with the learned potential PET-MAD (103 atoms): 1,424 s on 16 vCPUs (AMD EPYC).", "anneals by molecular dynamics, and relaxations with a learned potential, and not DFT (97 atoms): 120 s on one shared H100.", "relaxations with a learned potential, and not DFT, 2 runs (97 to 102 atoms): 1 to 2 s each on one shared H100.", "rev-vdW-DF2 relaxation of a slab in our DFT code, 11 runs (97 to 102 atoms): 65 to 537 s each on 16 vCPUs (AMD EPYC).", "rev-vdW-DF2 single point on a slab in our DFT code, with a search for lower electronic states, 4 runs (97 to 102 atoms): 62 to 749 s each on 16 vCPUs (AMD EPYC, Intel Xeon).", "a search for a fragment's poses with the learned potential PET-MAD (92 atoms): 491 s on 16 vCPUs (AMD EPYC).", "a search for a fragment's poses among spectators with the learned potential PET-MAD (102 atoms): 587 s on 16 vCPUs (Intel Xeon).", "a search for spectators' places around a held fragment with the learned potential PET-MAD (102 atoms): 203 s on 16 vCPUs (Intel Xeon).", "r²SCAN+rVV10 single point on a slab in our DFT code, with a search for lower electronic states, 2 runs (97 to 102 atoms): 335 to 750 s each on 16 vCPUs (AMD EPYC, Intel Xeon).", "optB88-vdW single point on a slab in our DFT code, with a search for lower electronic states, 2 runs (97 to 102 atoms): 83 to 115 s each on 16 vCPUs (AMD EPYC).", "RPBE single point on a slab in our DFT code, with a search for lower electronic states, 2 runs (97 to 102 atoms): 83 to 93 s each on 16 vCPUs (AMD EPYC).", "rev-vdW-DF2 force constants of an adsorbate by finite differences in our DFT code (102 atoms): 835 s on 16 vCPUs (AMD EPYC)."]}